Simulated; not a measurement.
{"formula": "LaY14Mg", "space_group": "Amm2", "property": "Bader charges", "method": {"name": "r²SCAN, with Bader's analysis of the density", "program": "our DFT code", "known_error": "In our tests on over 100 crystals, our DFT code's and VASP's mean charges of an element differed by 0.01 e in the median, and by about 0.3 e at most, in perchlorates, where our DFT code's match a calculation with all the electrons."}, "notes": ["Sites are numbered by element in the order of the structure's list, and are given only where an element's atoms differ by 0.05 e or more.", "A Bader charge is not an oxidation state: in a salt it's usually smaller, and in an alloy it also counts how the atoms share the space.", "Our own script averages the atoms' charges, and gives any maximum of the density on a bond between two like atoms of a non-metal or metalloid to those atoms."], "caution": "Some of these results are doubtful; see the notes after them.", "values": {"mean_charges_e": null}, "structure": {"cell": {"a": 11.196, "b": 8.468, "c": 11.179}, "sites": [["La", "2a", 0, 0, 0], ["Y", "2b", 0.5, 0, -0.0003], ["Y", "2b", 0.5, 0, 0.5584], ["Y", "4c", 0.2505, 0, 0.2092], ["Y", "4c", 0.2561, 0, 0.7712], ["Y", "4d", 0, 0.2244, 0.2638], ["Y", "4e", 0.5, 0.2101, 0.2791], ["Y", "8f", 0.2452, 0.2094, 0.4913], ["Mg", "2a", 0, 0, 0.53]], "relaxed_in": "r²SCAN", "starting_structure": "a calculated one from the Alexandria database"}, "ground_state": {"method": "r²SCAN", "program": "our DFT code", "energy_above_hull_meV_per_atom": 78, "magnetic_order": "antiferromagnetic"}, "notes_on_the_results": {"notes": ["A run for this analysis departs from the ground state's: a moment differs by 0.16 μB. So one of the two isn't converged, or they are in different states. For that reason its figures, which follow, don't count as the crystal's values.", "Bader charges, in e, as each element's mean: La −0.20, Y +0.10 and Mg −1.01.", "The density has maxima away from the nuclei, whose 0.25 electrons per formula unit belong to no atom.", "Where an element's atoms differ, their charges by site are: Y1 +0.70, Y2 −0.59, Y3 −0.43, Y4 +0.62, Y5 +0.14, Y6 −0.09 and Y7 +0.22.", "The atoms' regions have mean volumes, in Å³, of: La 38.1, Y 32.5 and Mg 35.3.", "The remaining notes are on the crystal's structure and ground state.", "Started from a learned potential's guess instead, DFT relaxes the crystal into another form, with space group Amm2 and 33.17 Å³ per atom, which is 54 meV per atom lower, and which the energy above the hull doesn't count.", "DFT often gives a metal weak moments that the real one lacks, so this one's may not be real."]}, "run_times": {"this_property": ["Our DFT code, r²SCAN single point with Bader charges (32 atoms, 192 k-points, spin-polarised): 15 min on 16 vCPUs (AMD EPYC)."]}}